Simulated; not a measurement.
{"film": "TiSi2", "face": "C54-TiSi₂(131)", "precursor": "TiI4", "co_reactants": ["SiHCl3", "H2"], "about": "A calculated cycle of thermal atomic layer deposition (ALD), in growth on one face of the film itself, so it says nothing of nucleation on another material. Its values are calculated, and use a measurement only where they say so. The precursor and the process may never have been tried, and volatility wasn't calculated. * marks an adsorbed species, (g) a gas and (s) a solid. Formulas show which atoms are joined, and no multiple bonds.", "caveat": "In rev-vdW-DF2's tests of this slab with Cl, CO and an adatom, a finer k-mesh than the energies' moved an energy of adsorption by up to 0.01 eV (0.8%), a wider cell (where the site was the same) by 0.008 eV (0.5%), and more held layers by 0.01 eV (0.7%), where the percentages are of those energies' mean size. By rev-vdW-DF2's static energies this ending would take up more Si even at the film's Si-poor limit, so a lone fragment here binds to a face that would probably be partly covered. The film is taken to be this form of the crystal, though it may grow in another, or be amorphous.", "series": ["Thermal ALD on C54-TiSi₂(131) with SiHCl3 and then H2, in which the metal's precursor changes", "Thermal ALD on C54-TiSi₂(131) from TiI4, in which the co-reactant changes", "Thermal ALD from TiI4 and SiHCl3 and then H2, in which the film or its face changes"], "conditions": "TiI4 at 10 Pa for 2 s, then SiHCl3 at 100 Pa for 10 s, then H2 at 100 Pa for 10 s, each followed by 5 s in vacuum.", "method": {"slab": "The slab was cut from the crystal at rev-vdW-DF2's lattice (a = 4.805, b = 8.267, c = 8.541 Å), and is 7.5 Å thick, with its lowest 50% of atoms held and Si and Ti outermost. In rev-vdW-DF2 its surface energy is 10% above that of the lowest face that was tried, (111), at chemical potentials midway between those of the film's equilibria with its two neighbouring solids.", "dft": "Plane-wave PAW DFT in our DFT code. Each adsorbed fragment and each step was calculated alone on a slab about 11 to 14 Å wide. Learned potentials proposed poses and paths, and rev-vdW-DF2 gave the structures and the adsorbates' harmonic vibrations. r²SCAN+rVV10, optB88-vdW and RPBE are single points on those. optB88-vdW is close kin to rev-vdW-DF2, so their agreement shows little. RPBE has no dispersion, and can leave a molecule unbound on those structures, which acts as a false barrier to its landing, so its kinetics means little for bulky precursors.", "network": "The steps were listed by rule: the loss of each ligand, the scissions of small fragments, chosen transfers of H and of ligands, and the ways to volatile products. A step outside that list may be faster. A metal complex or silane that any of our cycles doses is taken only in the pose in which it lands, even where a step makes it on the face. Some have a form that is lower by 0.2 to about 2 eV, so such a step can be far too slow.", "rates": "Harmonic transition-state theory, on the adsorbates' own modes less a saddle's lowest, with those under 50 cm⁻¹ raised to that, and ideal gases with their full entropy. There's no tunnelling, and equivalent paths count once. Diffusion and a molecule's landing in its adsorbed state are assumed to have no barrier. An atom joins or leaves a solid, with no barrier, as a bare adatom. On a flat face a lone one usually lies well above the solid, so the last ligand may leave more easily at a real step or island. A metal atom can also do so with one of the face's O, as at a kink, and in a further run with one halogen. Either can give etching, which may or may not be real. Where DFT's layers of a compound film's own elements, or of Al or Zn, gather into islands, atoms also pass straight between those and the solids, which can speed etching as well as growth, though a step's values are a lone adatom's. Other atoms first have to leave theirs.", "simulation": "Our own mean-field rate equations, with 15 sites a nm² and nothing fitted to measurements, ran from the clean face for up to 100 cycles. Residues can go on building up for thousands, so even a growth that isn't marked as still changing may later fall, or stop. By-products never return, one with a metal, Si or B but no C or H leaves no faster than its vapour pressure in that functional allows (where it isn't also a reactant, and the calculated solids and 100 Pa of O2 can make it up; RPBE's is often many powers of ten above the others', and can give false etching), and the face keeps its structure. In a cycle, residues stay on top and block the face, and a solid that their chemical potentials favour is only noted. The precursor was also run by itself, on the steps that all its cycles on this face share, and once more with its metal's carbides, nitrides, oxides and phosphides free to grow and one atomic layer of the film within reach. Any carbon of its own can also become graphite, with no barrier, in a third such run, and in no other. In those three its own O, and its N except on a nitride, are crowded as its other fragments are. No other solid has a surface of its own, so the model can miss the growth of an oxide that ends a real window. The cycles ended sooner only where they repeated exactly, or were very slow to integrate. Any others are marked as still changing if their deposit varied by over 5% plus 0.005 atoms a nm² in the last 30, unless they swing. A swing's mean can depend on the time steps. The metal and each calculated compound of the film's two elements can grow, with no barrier to nucleation or to mixing, though a bare metal atom reaches a compound only through its pure solid, and one atomic layer of the earlier film can react in each cycle, or in the whole of a reactant's run by itself. Many windows rest on that depth. Si or B that nothing takes up stays adsorbed, so its dose limits itself by assumption. Bare foreign adatoms that are under 1e-20 a site name no solid, unless the face also holds islands of them, or bare carbon chains. A gas whose solids weren't calculated is assumed to have another halide's vapour pressure: TiI3 takes TiBr3's. In rev-vdW-DF2 at 300 °C, 37 pairs of one metal's like chlorides, bromides and iodides, of which at least one was under 100 Pa, differed by a mean 0.8 powers of ten (6% of the free energy of vaporisation), and Mo's and Rh's fluorides by up to 4.", "crowding": "A fragment's binding weakens as in DFT's layers of it, or of one with the same two or more atoms other than H, and steeply beyond the densest, which a small cell can make too sharp for a large ligand. Any other, and NH3, is raised by the layer's spreading pressure times its van der Waals footprint, and if it's volatile by at most its binding. Any attraction in DFT's layers is left out, unless single atoms gather into islands. A gas with a calculated vapour pressure counts as volatile above 1e-4 Pa, a sharp switch that can itself start or stop the growth. Only this cycle's own layers lend their curves, so another cycle on this face may crowd the same fragment differently. A molecule that may lie on top of the layer takes almost no room, so one that evaporates slowly can pile up past a layer. A metal complex's saddle is raised as its reactants are, and any other by the mean of its two sides. There are no hydrogen bonds between unlike species, so NH3 and H2O are hindered too much. In 5678 of our rev-vdW-DF2 calculations of a fragment or a saddle in a layer of another, made after this rule was chosen, the mean rise was 0.52 eV, and 0.80 eV by this rule, whose mean error was 0.50 eV (77% of the rises' mean size). 40% of those layers were of O, CO, Cl or F, and 75% on pure metals. A full layer can jam, since a step's products need their whole size in it, which can give a false lack of growth. Growth can be very sensitive to those sizes: making one residue 7% smaller cut one cycle's a hundredfold, and giving fragments that differ only in H their own sizes, in place of one, moved some onsets by over 200 K, in several functionals alike. The model also assumes that H crowds only H, that bare metal atoms crowd only each other, that a co-reactant's own O, N, halogen, Si, B, Al or Zn species crowd only each other (but for O beside a halide or oxide precursor), and that all the rest crowd each other. In DFT's layers those groups do crowd each other. The assumption stands in for a real layer's defects and for reactions on top of it, so the groups' amounts can add up to more than a real face holds. One further run has a single group."}, "checks_against_measurements": ["This model missed our pass mark against published processes (70% of each outcome right, and temperatures within 50 K, better than guessing their median and 75% in order). So did an earlier version, whose cases guided its changes. It ran at its own doses, on flat faces, and is fitted to no case, but wasn't built blind to any. Growth counted, self-limited or not, at any temperature that the paper tried, unless one foreign solid stayed favoured. The figures are rev-vdW-DF2's. Its new cases are too few for a pass. Of 6 processes that grew the metal, it grew it in 3, but all of those are just old cases with one more dose. In 6 that grew an oxide or a nitride, it grew no metal, but nothing else either. For 7 precursors, its temperatures of decomposition were a mean 219 K from the published ones (42% of the absolute temperature; +162 K with its sign), or 120 K (23%; +40 K) if their carbon can become graphite, against 85 K for guessing their median. Many of the published ones are only upper bounds, and one is disputed. On the old cases, which are no test of the changes, it grew the metal in 19 of the 24 that did (RPBE in 4, and rev-vdW-DF2 in 2 if every adsorbate crowds every other), and wrongly in 3 of the 11 that didn't. It was off by 78 K (16%; +58 K) in 18 lowest reported temperatures of growth, against 47 K for guessing, and by 267 K (50%; +255 K) in 8 of decomposition, or 126 K (24%; +37 K) with graphite, against 86 K. Temperatures outside 50 to 650 °C count as those ends, and without graphite 9 of the 15 precursors didn't decompose below 650 °C. Most of the processes that grew the metal burn the ligands of Ru, Rh or Ir, and none confirms the model's growth from a chloride, or of a silicide or an aluminide.", "The model also missed our pass mark on published processes for Co, Cu, Ni, Pt, W and four nitrides, with no silicide or aluminide among them. They were listed beforehand, but the model was then changed after runs on closely related cycles, and a few weren't calculated. In rev-vdW-DF2 it grew the metal in 13 of 15 that did (7 if every adsorbate crowds every other, and 4 in RPBE), though two of those were only a Cu precursor's own decomposition. The count stayed at 13 until more of nitrogen's steps were added, which made it 14, but that came after these results had been seen, so the gain is no test. It grew the metal in just 2 of 12 more that had been set aside as poorer tests. It grew a conducting nitride in 2 of 10 that did, and only from 450 °C. Of 28 that gave an oxide, another nitride or nothing, it wrongly grew the conductor in 11 (4 with that crowding), and nothing in 14. With O₂ or O₃ as the only co-reactant, all 12 processes of Co, Cu, Ni and W really gave oxides, but it gave the metal in 7. It was off by a mean 122 K (23% of the absolute temperature; +89 K with its sign) in 11 lowest reported temperatures of growth, most of all on the nitrides, against 79 K for guessing their median. In 11 temperatures of decomposition, many only bounds and none on Cu or Ni, it was off by 264 K (51%; +264 K), or 135 K (26%; +84 K) with graphite, against 66 K. Those figures count as 650 °C the 2 that didn't grow below that, and the 7 that didn't decompose (1 with graphite).", "Against the tabulated enthalpies of 26 whole reactions of 12 precursors (halides, carbonyls and RuO₄), for each molecule of precursor, the mean absolute error was 1.57 eV (47% of the mean size) in rev-vdW-DF2, 1.59 (47%) in r²SCAN+rVV10, 1.94 (57%) in optB88-vdW and 1.76 (52%) in RPBE. Every one was too far uphill in every method, so the methods' spread doesn't show this error. VASP repeated three of them in all but RPBE, and was a further 0.05 to 0.36 eV uphill (2% to 13% of the error). In rev-vdW-DF2, 93 differences between them of over 0.3 eV (5.1 on average) were 15% off, and 95% had the right sign. So rev-vdW-DF2 missed our pass mark (0.5 eV and 15%). For 3 that burn two precursors' ligands, the mean absolute error was 5.53 eV (8.9% of the mean size) in rev-vdW-DF2, 4.46 (7.1%) in r²SCAN+rVV10, 5.67 (9.1%) in optB88-vdW and 4.88 (7.8%) in RPBE. So rev-vdW-DF2 missed our pass mark (the same).", "Against 15 barriers of small molecules on Ru, Rh, Ir and NiAl, derived from measurements (three are those of functionals that match molecular beams, one of them RPBE), the mean absolute error was 0.41 eV (46% of the mean size) in rev-vdW-DF2, 0.50 (55%) in r²SCAN+rVV10, 0.35 (39%) in optB88-vdW and 0.16 (18%) in RPBE. On average rev-vdW-DF2 put the 7 from the gas 0.56 eV (77%) too low, the 5 splittings on the surface 0.29 eV (31%) too low and the 3 recombinations 0.28 eV (22%) too high. In rev-vdW-DF2, 29 differences between them of over 0.2 eV (0.87 on average) were 58% off, and 86% had the right sign. So rev-vdW-DF2 missed our pass mark (0.2 eV and 25%, with differences under 50% off and 85% right in sign). RPBE met it. Trends between faces are barely tested. No measured case had a halogen, a precursor or a large ligand, or was on Mo or a silicide.", "Against 9 binding energies of H, O and small molecules on Ru, Rh and Ir, derived from measurements, the mean absolute error was 0.33 eV (29% of the mean size) in rev-vdW-DF2, 0.49 (43%) in r²SCAN+rVV10, 0.33 (29%) in optB88-vdW and 0.29 (25%) in RPBE. In rev-vdW-DF2, all of them were too strong. RPBE's error is mostly that of NH₃ and two alkanes, which it binds too weakly or not at all. In rev-vdW-DF2, 7 differences between them of over 0.2 eV (0.61 on average) were 25% off, and 100% had the right sign. So rev-vdW-DF2 missed our pass mark (0.2 eV and 25%, with differences under 50% off and 85% right in sign). Trends between faces are barely tested. No measured case had a halogen, a precursor or a large ligand, or was on Mo or a compound."], "this_network": {"fragments": 48, "steps": {"with a saddle": 49, "with no saddle on their lowest proposed path": 11, "with an estimated top": 2, "dropped, since a fragment of theirs falls apart by itself": 5, "left out for want of a value": 2}, "layers": 8, "left_out": ["SiCl* + H* → HCl* + Si*", "SiI* + H* → HI* + Si*"]}, "how_steps_are_given": "Each functional's list is the reaction energy and the barrier (electronic, in eV), and log10 of the rate constant per second at 200, 300 and 400 °C. All are for the bare face, and count from reactants that lie apart, so crowding changes them. A rate is the constant times each reactant's coverage, and a landing's is for one site at its dose's pressure. The bonds and the prefactor are rev-vdW-DF2's, and the prefactor goes with the electronic barrier at 300 °C. The lists of fastest steps rank only scissions, chosen transfers and desorption, and not additions or most other reverse steps, which may be faster.", "cycle": {"simulation": "rev-vdW-DF2's at 325 °C", "outcome": "self-limited growth", "its last cycle's balance for each Ti atom, to two figures, without traces but with side reactions, which an endless supply of gas can make huge": "1.5 TiI4(g) + 20 SiHCl3(g) → 0.91 TiSi2(s) + 0.076 TiSi(s) + 0.44 TiCl4(g) + 3.9 SiCl3I(g) + 0.2 SiCl2I2(g) + 0.24 SiClI3(g) + 0.18 SiI4(g) + 14 SiCl2(g) + 0.62 H2(g) + 19 HCl(g)", "doubt": "For its gases to leave at 325 °C, the model's crowding has to weaken their binding: SiCl2's by at least 1.2 eV, TiCl4's by at least 1.1 eV and SiClI3's by at least 3.1 eV. On a real face they may stay, or react in another way.", "route": "One closed route along that cycle's net flows, for one unit of TiSi2. Others run beside it, so its net reaction needn't be the balance. On balance this route takes up no H2.", "net": {"reaction": "TiI4(g) + 6 SiHCl3(g) → TiSi2(s) + 4 SiCl3I(g) + 6 HCl(g)", "electronic energy, and free energy at 200, 300 and 400 °C with each gas at 1 bar, in eV": {"rev-vdW-DF2": [4.92, 3.14, 2.79, 2.44], "r²SCAN+rVV10": [5.39, 3.61, 3.26, 2.91], "optB88-vdW": [5.66, 3.88, 3.53, 3.18], "RPBE": [5.2, 3.42, 3.07, 2.72]}, "agreement": "The functionals agree on the sign at 300 °C, where they differ by up to 0.74 eV, or 23% of its mean size.", "by_other_methods": {"about": "Enthalpy at 298 K, partly from measurement. The gases and the solid's free atoms are in each method, in Gaussians, with rev-vdW-DF2's vibrations. The atoms condense by their elements' measured enthalpies of sublimation (CRC Handbook, 2000), and a compound forms from its elements in rev-vdW-DF2. It has no spin–orbit coupling, whose lowering of a heavy atom would put deposition further downhill. No rate or simulation uses it. Against the tabulated enthalpies of 12 reductions of gaseous halides and oxides by H₂, the mean absolute error was 0.46 eV (20% of the mean size) in ωB97M-V, 0.55 (23%) in ωB97M(2) and 0.35 (15%) in CCSD(T). So ωB97M-V missed our pass mark (0.5 eV and 15%). On the 26 reactions by which the slabs' methods were checked, the mean absolute error was 0.72 eV (21% of the mean size) in ωB97M-V, 0.85 (25%) in ωB97M(2) and 0.32 (9.4%) in CCSD(T). On the 3 that burn ligands, the mean absolute error was 1.68 eV (2.7% of the mean size) in ωB97M-V, 1.68 (2.7%) in ωB97M(2) and 0.32 (2.1%) in CCSD(T) (on the 1 that gave a value). No scored case had Rh or Ir.", "enthalpy_at_25_°C_eV": {"CCSD(T)": 4.34, "ωB97M-V": 3.73, "ωB97M(2)": 4.58}}}, "doses": [{"dose": "TiI4", "sum": "TiI4(g) → TiI3* + I*", "steps": [{"step": "TiI4(g) → TiI4*", "rev-vdW-DF2": [-4.06, 0.0, 3.5, 3.5, 3.5], "r²SCAN+rVV10": [-4.24, 0.0, 3.5, 3.5, 3.5], "optB88-vdW": [-3.95, 0.0, 3.5, 3.5, 3.5], "RPBE": [-1.98, 0.0, 3.5, 3.5, 3.5]}, {"step": "TiI4* → TiI3* + I*, with no saddle by assumption", "note": "Many starts of TiI4* fell apart as they relaxed on the learned potential PET-MAD, so the simulation lets it split and rejoin with no saddle, beside any path that has one. DFT didn't test that.", "reaction_energy_eV": {"rev-vdW-DF2": -0.58, "r²SCAN+rVV10": -0.61, "optB88-vdW": -0.66, "RPBE": -0.87}}]}, {"dose": "SiHCl3", "sum": "TiI3* + 6 SiHCl3(g) + I* → TiSi2(s) + 4 SiCl3I(g) + 6 HCl(g)", "steps": [{"step": "SiHCl3(g) → SiHCl3*", "times": "6", "rev-vdW-DF2": [-0.97, 0.0, 4.8, 4.8, 4.8], "r²SCAN+rVV10": [-1.0, 0.0, 4.8, 4.8, 4.8], "optB88-vdW": [-1.03, 0.0, 4.8, 4.8, 4.8], "RPBE": [-0.01, 0.0, 1.1, 1.3, 1.4]}, {"step": "SiHCl3* → SiCl3* + H*", "times": "6", "note": "In DFT further bonds parted beyond its top.", "rev-vdW-DF2": [-1.33, 0.16, 12.4, 12.5, 12.6], "r²SCAN+rVV10": [-1.21, 0.27, 11.1, 11.5, 11.8], "optB88-vdW": [-1.24, 0.17, 12.2, 12.4, 12.5], "RPBE": [-1.06, 0.18, 12.1, 12.3, 12.4], "bonds_at_the_saddle": "Si–H 1.65 Å", "log10_prefactor": 13.9}, {"step": "SiCl3* → SiCl2* + Cl*", "times": "2", "rev-vdW-DF2": [-1.16, 0.05, 12.2, 12.3, 12.4], "r²SCAN+rVV10": [-1.36, 0.1, 11.7, 11.9, 12.1], "optB88-vdW": [-1.16, 0.04, 12.3, 12.4, 12.5], "RPBE": [-1.16, 0.07, 12.0, 12.2, 12.3], "bonds_at_the_saddle": "Si–Cl 2.76 Å", "log10_prefactor": 12.8}, {"step": "TiI3* → TiI2* + I*", "rev-vdW-DF2": [-0.24, 0.16, 10.8, 11.1, 11.4], "r²SCAN+rVV10": [-0.24, 0.15, 10.9, 11.2, 11.4], "optB88-vdW": [-0.33, 0.14, 11.1, 11.3, 11.5], "RPBE": [-0.48, 0.1, 11.5, 11.7, 11.8], "bonds_at_the_saddle": "Ti–I 3.61 Å", "log10_prefactor": 12.6}, {"step": "SiCl2* → SiCl* + Cl*", "times": "2", "rev-vdW-DF2": [-0.21, 0.01, 12.2, 12.3, 12.3], "r²SCAN+rVV10": [-0.21, 0.02, 12.1, 12.2, 12.2], "optB88-vdW": [-0.27, 0.01, 12.3, 12.3, 12.4], "RPBE": [-0.42, 0.01, 12.3, 12.3, 12.3], "bonds_at_the_saddle": "Si–Cl 2.56 Å", "log10_prefactor": 12.4}, {"step": "TiI2* → TiI* + I*", "rev-vdW-DF2": [0.66, 0.76, 4.4, 5.8, 6.8], "r²SCAN+rVV10": [0.69, 0.82, 3.7, 5.2, 6.3], "optB88-vdW": [0.64, 0.77, 4.3, 5.8, 6.8], "RPBE": [0.63, 0.76, 4.4, 5.8, 6.8], "bonds_at_the_saddle": "Ti–I 4.04 Å", "log10_prefactor": 12.5}, {"step": "TiI* → Ti* + I*", "rev-vdW-DF2": [0.69, 0.69, 4.8, 6.1, 7.0], "r²SCAN+rVV10": [0.78, 0.78, 4.1, 5.5, 6.5], "optB88-vdW": [0.67, 0.68, 4.9, 6.2, 7.1], "RPBE": [0.69, 0.69, 4.8, 6.1, 7.0], "bonds_at_the_saddle": "Ti–I 3.93 Å", "log10_prefactor": 12.2}, {"step": "Ti* → Ti(s)", "reaction_energy_eV": {"rev-vdW-DF2": -0.28, "r²SCAN+rVV10": -0.21, "optB88-vdW": -0.27, "RPBE": -0.27}}, {"step": "SiCl3* + I* → SiCl3I*, with no saddle by assumption", "times": "4", "note": "Many starts of SiCl3I* fell apart as they relaxed on the learned potential PET-MAD, so the simulation lets it split and rejoin with no saddle, beside any path that has one. DFT didn't test that.", "reaction_energy_eV": {"rev-vdW-DF2": 1.26, "r²SCAN+rVV10": 1.39, "optB88-vdW": 1.23, "RPBE": 1.38}}, {"step": "SiCl3I* → SiCl3I(g)", "times": "4", "rev-vdW-DF2": [2.29, 2.29, -7.6, -3.5, -0.7], "r²SCAN+rVV10": [2.11, 2.11, -5.6, -1.8, 0.8], "optB88-vdW": [2.38, 2.38, -8.5, -4.3, -1.3], "RPBE": [0.79, 0.79, 8.4, 9.7, 10.6], "log10_prefactor": 16.7}, {"step": "SiCl* + I* → SiClI*", "times": "2", "note": "Its lowest proposed path had no saddle. Any further barrier is the height of a pose on that path over the lowest one. In DFT further bonds parted beyond its top.", "rev-vdW-DF2": [0.03, 0.03, 12.3, 12.4, 12.5], "r²SCAN+rVV10": [0.05, 0.05, 12.1, 12.2, 12.4], "optB88-vdW": [0.08, 0.08, 11.8, 12.0, 12.2], "RPBE": [0.23, 0.23, 10.2, 10.7, 11.1], "log10_prefactor": 12.7}, {"step": "SiClI* → SiI* + Cl*", "times": "2", "note": "Its lowest proposed path had no saddle. Any further barrier is the height of a pose on that path over the lowest one.", "rev-vdW-DF2": [-0.54, 0.0, 13.0, 13.1, 13.1], "r²SCAN+rVV10": [-0.49, 0.0, 13.0, 13.0, 13.1], "optB88-vdW": [-0.58, 0.0, 13.0, 13.1, 13.1], "RPBE": [-0.6, 0.0, 13.0, 13.1, 13.1], "log10_prefactor": 13.1}, {"step": "SiI* → Si* + I*", "times": "2", "note": "Its lowest proposed path had no saddle. Any further barrier is the height of a pose on that path over the lowest one.", "rev-vdW-DF2": [-0.51, 0.0, 13.0, 13.1, 13.1], "r²SCAN+rVV10": [-0.52, 0.0, 13.0, 13.1, 13.1], "optB88-vdW": [-0.56, 0.0, 12.9, 13.0, 13.1], "RPBE": [-0.53, 0.0, 13.0, 13.0, 13.1], "log10_prefactor": 13.1}, {"step": "1/2 Ti(s) + Si* → 1/2 TiSi2(s)", "times": "2", "reaction_energy_eV": {"rev-vdW-DF2": -0.21, "r²SCAN+rVV10": -0.22, "optB88-vdW": -0.13, "RPBE": -0.18}}, {"step": "Cl* + H* → HCl(g)", "times": "6", "note": "No minimum was found for HCl*, whose pieces stand for it.", "rev-vdW-DF2": [2.25, 2.25, -8.7, -4.5, -1.7], "r²SCAN+rVV10": [2.33, 2.33, -9.5, -5.2, -2.3], "optB88-vdW": [2.33, 2.33, -9.5, -5.2, -2.2], "RPBE": [1.76, 1.76, -3.4, -0.2, 2.0], "log10_prefactor": 15.3}]}]}, "competing_reactions": {"fastest_steps_of_each_reactant_and_ligand": {"TiI4*": [{"step": "TiI4* → TiI3* + I*", "rev-vdW-DF2": [-0.58, 0.04, 12.2, 12.2, 12.3], "r²SCAN+rVV10": [-0.61, 0.05, 12.1, 12.2, 12.2], "optB88-vdW": [-0.66, 0.01, 12.5, 12.5, 12.5], "RPBE": [-0.87, 0.0, 12.6, 12.6, 12.6], "bonds_at_the_saddle": "Ti–I 3.20 Å", "log10_prefactor": 12.6}, {"step": "TiI4* + H* → TiI3* + HI*", "note": "Its lowest proposed path only rose, with no saddle, so the barrier is a lower bound for that path.", "rev-vdW-DF2": [0.93, 1.32, 0.3, 2.7, 4.4], "r²SCAN+rVV10": [0.97, 1.34, 0.1, 2.6, 4.3], "optB88-vdW": [0.89, 1.3, 0.5, 2.9, 4.5], "RPBE": [0.57, 1.15, 2.1, 4.2, 5.6], "log10_prefactor": 14.3}, {"step": "TiI4* + Si* → TiI3* + SiI*", "rev-vdW-DF2": [-0.07, -3.6, -0.8, 1.2], "r²SCAN+rVV10": [-0.09, 1.6, -4.7, -1.7, 0.4], "optB88-vdW": [-0.11, 1.48, -3.4, -0.7, 1.3], "RPBE": [-0.33, 1.34, -1.9, 0.6, 2.4], "bonds_at_the_saddle": "Ti–I 5.41 Å, I–Si 2.54 Å", "log10_prefactor": 12.4}, {"step": "TiI4* → TiI4(g)", "rev-vdW-DF2": [4.06, 4.06, -24.5, -17.2, -12.1], "r²SCAN+rVV10": [4.24, 4.24, -26.5, -18.8, -13.4], "optB88-vdW": [3.95, 3.95, -23.3, -16.2, -11.2], "RPBE": [1.98, 1.98, -2.4, 1.1, 3.5], "log10_prefactor": 18.5}], "SiHCl3*": [{"step": "SiHCl3* → SiCl3* + H*", "values": "as above"}, {"step": "SiHCl3* → SiHCl2* + Cl*", "rev-vdW-DF2": [-2.17, 0.18, 11.0, 11.3, 11.6], "r²SCAN+rVV10": [-2.09, 0.22, 10.6, 11.0, 11.3], "optB88-vdW": [-2.15, 0.2, 10.8, 11.1, 11.4], "RPBE": [-1.89, 0.23, 10.4, 10.8, 11.1], "bonds_at_the_saddle": "Cl–Si 2.17 Å", "log10_prefactor": 12.9}, {"step": "SiHCl3* → SiHCl3(g)", "rev-vdW-DF2": [0.97, 0.97, 6.6, 8.2, 9.3], "r²SCAN+rVV10": [1.0, 1.0, 6.3, 7.9, 9.1], "optB88-vdW": [1.03, 1.03, 5.9, 7.7, 8.9], "RPBE": [0.01, 0.01, 13.0, 13.1, 13.1], "log10_prefactor": 16.7}], "H2*": [{"step": "H2* → H2(g)", "rev-vdW-DF2": [0.39, 0.39, 10.4, 10.9, 11.3], "r²SCAN+rVV10": [0.43, 0.43, 9.9, 10.5, 11.0], "optB88-vdW": [0.38, 0.38, 10.4, 11.0, 11.3], "RPBE": [0.17, 0.17, 12.7, 12.8, 12.9], "log10_prefactor": 14.3}, {"step": "H2* → 2 H*", "rev-vdW-DF2": [-0.09, 0.43, 8.0, 8.7, 9.1], "r²SCAN+rVV10": [-0.08, 0.42, 8.2, 8.8, 9.2], "optB88-vdW": [-0.07, 0.51, 7.2, 8.0, 8.5], "RPBE": [-0.02, 0.48, 7.6, 8.3, 8.8], "bonds_at_the_saddle": "H–H 1.12 Å", "log10_prefactor": 12.5}, {"step": "H2* + I* → HI* + H*", "rev-vdW-DF2": [1.43, 1.53, -4.0, -1.3, 0.6], "r²SCAN+rVV10": [1.54, -4.2, -1.5, 0.5], "optB88-vdW": [1.58, -4.6, -1.8, 0.2], "RPBE": [1.42, 1.52, -3.9, -1.2, 0.7], "bonds_at_the_saddle": "H–H 1.92 Å, H–I 1.67 Å", "log10_prefactor": 12.1}]}, "the_precursor_alone": {"about": "One dose and purge of the precursor on the clean face at 400 °C, in rev-vdW-DF2's simulation.", "gases_given_off_less_taken_up_per_nm2": {"TiI4(g)": -3.5, "TiI3(g)": 1.2}, "left_on_each_nm2": {"SiI*": 4.1, "I*": 2.2, "TiI2*": 0.92, "TiI3*": 0.67, "Si*": 0.29}, "doubt": "For its gases to leave at 400 °C, the model's crowding has to weaken their binding: TiI3's by at least 2.0 eV. On a real face they may stay, or react in another way.", "one_of_its_routes": "TiI4(g) → TiI3(g) + I*", "steps": [{"step": "TiI4(g) → TiI4*", "values": "as above"}, {"step": "TiI4* → TiI3* + I*, with no saddle by assumption", "values": "as above"}, {"step": "TiI3* → TiI3(g)", "rev-vdW-DF2": [4.66, 4.66, -30.2, -21.8, -15.9], "r²SCAN+rVV10": [4.65, 4.65, -30.1, -21.7, -15.8], "optB88-vdW": [4.57, 4.57, -29.2, -21.0, -15.2], "RPBE": [2.96, 2.96, -12.1, -6.8, -3.1], "log10_prefactor": 19.2}]}, "by_thermodynamics": {"about": "Each reactant's most favourable overall reaction by itself or with the film, whatever its rate, among the calculated solids and this network's gases, by rev-vdW-DF2's free energy at 300 °C.", "TiI4": "none", "SiHCl3": {"reaction": "3/4 TiSi2(s) + SiHCl3(g) → 5/2 Si(s) + 3/4 TiCl4(g) + 1/2 H2(g)", "electronic energy, and free energy at 200, 300 and 400 °C with each gas at 1 bar, in eV": {"rev-vdW-DF2": [-0.21, -0.34, -0.36, -0.38], "r²SCAN+rVV10": [-0.17, -0.3, -0.32, -0.34], "optB88-vdW": [-0.52, -0.65, -0.67, -0.7], "RPBE": [-0.19, -0.32, -0.34, -0.36]}, "agreement": "The functionals agree on the sign at 300 °C, where they differ by up to 0.35 eV, or 83% of its mean size."}, "H2": "none"}, "decomposition_in_the_gas": {"method": "Single points in Gaussian bases in our DFT code, on PBE0-D3(BJ) structures, for the single steps that a search with the learned potential OrbMol-v2 found likeliest. Saddles have transition-state theory's rates, and bonds that break without one a ceiling, from rejoining at every collision. The rates are for 10 Pa of the vapour in 100 Pa of N2, and are forward ones alone, so less is lost where the products rejoin. Surfaces, chains and routes of several steps aren't counted, and can be far faster. Against 5 measured rates of silanes' and aluminium alkyls' eliminations at high pressure, the rates were off by a mean factor of 18.1 in ωB97M-V, 19.8 in PBE0-D3(BJ) and 86.0 in r²SCAN-D4. As free-energy barriers, in ωB97M-V, 8 differences between them of over 0.2 eV (0.68 on average) were 29% off, and 100% had the right sign. So ωB97M-V missed our pass mark (tenfold, with differences under 50% off and 85% right in sign). No transition metal's rate was checked, nor the slowing at low pressure. These rates aren't in the simulation.", "TiI4": {"fastest_at_400_°C": "TiI4 → TiI3 + I", "doubts": ["Some of these results are doubtful; see the notes after them."], "log10 of a ceiling on the calculated channels' forward rate per second at 200, 300 and 400 °C": {"ωB97M-V": [-5.8, -2.7, -0.6], "PBE0-D3(BJ)": [-9.5, -5.7, -3.1], "r²SCAN-D4": [-12.3, -7.9, -4.9], "ωB97M(2)": [-12.8, -8.3, -5.2], "CCSD(T)": [-11.4, -7.2, -4.3]}, "notes_on_the_results": {"doubts": ["ωB97M-V's energy of TiI4 → TiI3 + I is 59 kJ/mol below CCSD(T)'s 280 (both electronic), so the main value is unsure."]}}, "SiHCl3": {"fastest_at_400_°C": "SiHCl3 → SiCl2 + HCl", "log10 of the calculated channels' forward rate per second at 200, 300 and 400 °C": {"ωB97M-V": [-18.0, -12.5, -8.6], "PBE0-D3(BJ)": [-16.2, -11.0, -7.4], "r²SCAN-D4": [-15.6, -10.5, -7.0], "ωB97M(2)": [-18.8, -13.1, -9.2], "CCSD(T)": [-18.4, -12.8, -8.9]}}, "H2": {"fastest_at_400_°C": "H2 → 2 H", "log10 of a ceiling on the calculated channels' forward rate per second at 200, 300 and 400 °C": {"ωB97M-V": [-39.8, -31.6, -25.8], "PBE0-D3(BJ)": [-38.0, -30.1, -24.5], "r²SCAN-D4": [-39.4, -31.3, -25.6], "ωB97M(2)": [-39.8, -31.6, -25.8], "CCSD(T)": [-40.2, -31.9, -26.1]}}}}, "simulated_growth": {"about": "Simulated every 25 °C. Growth is the metal's atoms a nm² in the last cycle, and counts from 0.15. It's unlimited, as in chemical vapour deposition, if it's over 30 or if a dose of the precursor by itself still deposits over a quarter as much after 200 to 1,900 s of it, on the shared steps, which lack any traps or routes that this cycle's add. That deposit may then still be changing, by tenfold or more. What one reactant deposits otherwise is named at about that share, and etching is a net loss of the metal. Such rates assume an endless supply of gas. Self-limited growth needn't be saturated, since the cycle may clear the residues that stop a reactant by itself. A window is where growth is self-limited, the metal's share of the deposit is within 9 at.% of the film's, the precursor doesn't go on depositing with its residues, and no foreign solid is named. One is named only if it's favoured at the end of every dose (in unlimited growth, of the precursor's), among the elements and the incomplete set of compounds, nearly all binary, that were calculated. The face also has to hold over one atom a nm² of each of its foreign elements, even if only in whole ligands, so a solid may be favoured within a window too. Of several, the one that gains most for each of its atoms is named, though another may be more stable. All four functionals put every checked deposition from a halide, a carbonyl or RuO4 too far uphill, by about half of its enthalpy's mean size, so a lack of growth, or etching, may be false even where they agree.", "doubt": "TiI3 (which is assumed to be as volatile as TiBr3) leaves as fast as its vapour pressure in the model allows at 200 °C in optB88-vdW. That rate is an upper bound, and the pressure can be several powers of ten off, so any etching, onset or end of growth there is unsure. Up to 400 °C the film is etched as TiCl4 in only some functionals (400 °C in rev-vdW-DF2; 325 to 400 °C in optB88-vdW), so that may be their error. Up to 400 °C the film is etched as TiI3 (which is assumed to be as volatile as TiBr3) in only some functionals (325 to 400 °C in RPBE), so that may be their error.", "rev-vdW-DF2": {"outcomes": {"50 to 250 °C": "no growth of TiSi2", "375 °C": "no growth of TiSi2", "400 to 450 °C": "etching", "475 to 650 °C": "etching; a dose converts or removes nearly all of the main solid within reach, so the amounts may depend on that assumed depth"}, "°C": [100, 150, 200, 250, 300, 350, 400], "Ti in a cycle": [0, 0, 0, 0.11, 0.62, 0.38, -0.41], "Si in a cycle": [0, 0, 0.0068, 0.21, 1.2, 0.72, -0.83], "Ti from the precursor alone": [0, 0, 0, 0, 0.0053, -0.0093, -0.044], "still_changing_in_the_last_cycle": "100 and 225 to 250 °C", "at_250_°C_where_the_cycles_give_no_growth": {"left_on_each_nm2": {"Si*": 8.1, "TiI2*": 2.2, "SiCl2*": 1.1, "I*": 0.81}, "most_limiting_step": "TiI* → Ti* + I*, in the dose and purge of H2. Its barrier on the bare face is 0.69 eV. Made ten times faster both ways, it raises the growth a few cycles later from 0.099 to 0.35, the most of 14 tried that pile up no residue. Over the last 20 of 200 more cycles the mean growth is 0.55 with that haste, and 0.011 without. It makes a bare adatom, which real growth may not need."}}, "r²SCAN+rVV10": {"°C": [100, 150, 200, 250, 300, 350, 400], "Ti in a cycle": [0, 0, 0, 0, 0.043, 0.87, 0.54], "Si in a cycle": [0, 0.012, 0, 0, 0.086, 1.2, 0.9], "Ti from the precursor alone": [0, 0, 0, 0, -0.027, "etches all within reach", "etches all within reach"], "still_changing_in_the_last_cycle": "300 °C", "at_300_°C_where_the_cycles_give_no_growth": {"left_on_each_nm2": {"Si*": 9.7, "TiI2*": 1.5, "I*": 1.4, "SiI*": 1.1}, "most_limiting_step": "TiI* → Ti* + I*, in the dose and purge of H2. Its barrier on the bare face is 0.78 eV. Made ten times faster both ways, it raises the growth a few cycles later from 0.04 to 0.32, the most of 20 tried that pile up no residue. Over the last 20 of 200 more cycles the mean growth is 0.32 with that haste, and 0.033 without. It makes a bare adatom, which real growth may not need."}}, "optB88-vdW": {"outcomes": {"50 to 75 °C": "no growth of TiSi2, with solid TiCl3 favoured", "100 to 225 °C": "no growth of TiSi2", "250 to 300 °C": "self-limited growth, off the film's composition", "325 to 350 °C": "etching", "375 to 650 °C": "etching; a dose converts or removes nearly all of the main solid within reach, so the amounts may depend on that assumed depth"}, "°C": [100, 150, 200, 250, 300, 350, 400], "Ti in a cycle": [0, 0, 0.0078, 0.22, 0.21, -1.2, -4.9], "Si in a cycle": [-0.019, 0, 0.015, 0.29, 0.22, -2.3, -9.8], "Ti from the precursor alone": [0, 0, 0, 0, 0, -0.029, "etches all within reach"], "where_the_film_loses_almost_only_Si,_which_can't_last": "100 to 125 °C", "at_225_°C_where_the_cycles_give_no_growth": {"left_on_each_nm2": {"SiCl2*": 3.5, "TiI2*": 2.8, "Si*": 1.7, "I*": 0.23}, "most_limiting_step": "TiI* → Ti* + I*, in the dose and purge of H2. Its barrier on the bare face is 0.68 eV. Made ten times faster both ways, it raises the growth a few cycles later from 0.036 to 0.17, the most of 14 tried that pile up no residue. Over the last 20 of 200 more cycles the mean growth is 0.18 with that haste, and 0.036 without. It makes a bare adatom, which real growth may not need."}}, "RPBE": {"outcomes": {"50 to 275 °C": "no growth of TiSi2", "300 to 375 °C": "etching", "400 to 650 °C": "etching; a dose converts or removes nearly all of the main solid within reach, so the amounts may depend on that assumed depth"}, "°C": [100, 150, 200, 250, 300, 350, 400], "Ti in a cycle": [0, 0, 0, 0.033, -0.16, -1.1, -5.0], "Si in a cycle": [0, 0.012, 0, 0.064, -0.31, -2.2, -10], "Ti from the precursor alone": [0, 0, 0, -0.067, "etches all within reach", "etches all within reach", "etches all within reach"], "still_changing_in_the_last_cycle": "200 °C", "at_275_°C_where_the_cycles_give_no_growth": {"left_on_each_nm2": {"Si*": 3.4, "I*": 2.2, "SiI*": 2.0, "TiI2*": 0.58}, "most_limiting_step": "SiHCl3* → SiCl3* + H*, in the dose and purge of SiHCl3. Its barrier on the bare face is 0.18 eV. Made ten times faster both ways, it raises the growth a few cycles later from -0.0024 to 0.053, the most of 18 tried that pile up no residue. Over the last 20 of 200 more cycles the mean growth is 0.053 with that haste, and -0.0024 without."}}, "rev-vdW-DF2, if a metal atom can join or leave the film with one halogen, as at a kink": {"50 to 150 °C": "no growth of TiSi2", "175 °C": "self-limited growth, off the film's composition", "350 °C": "no growth of TiSi2", "375 to 400 °C": "etching", "425 to 650 °C": "etching; a dose converts or removes nearly all of the main solid within reach, so the amounts may depend on that assumed depth"}}, "one_simulated_cycle": {"about": "Cycle 11 of rev-vdW-DF2's simulation at 325 °C, on each nm². Only the largest amounts are given.", "doses": [{"dose": "TiI4", "gases_given_off_less_taken_up": {"TiI4(g)": -1.3, "SiClI3(g)": 0.12, "TiCl4(g)": 0.11, "SiI4(g)": 0.093, "SiCl2I2(g)": 0.09, "SiCl3I(g)": 0.057, "TiI3(g)": 0.018}, "left_after_its_purge": {"SiI*": 2.9, "I*": 2.4, "TiI3*": 1.0, "Si*": 0.68, "SiClI*": 0.61, "TiI2*": 0.38}, "change_in_solids": {}}, {"dose": "SiHCl3", "gases_given_off_less_taken_up": {"SiHCl3(g)": -10, "SiCl2(g)": 7.1, "HCl(g)": 4.1, "H2(g)": 3.2, "SiCl3I(g)": 2.0, "TiI4(g)": 0.57, "TiCl4(g)": 0.12}, "left_after_its_purge": {"I*": 5.2, "SiCl2*": 3.8, "Cl*": 0.28, "Si*": 0.27, "TiI2*": 0.093}, "change_in_solids": {"TiSi2(s)": 0.92, "TiSi(s)": -0.18}}, {"dose": "H2", "gases_given_off_less_taken_up": {"HCl(g)": 5.7, "H2(g)": -2.9}, "left_after_its_purge": {"I*": 5.1, "Si*": 4.4, "Cl*": 1.3, "TiCl3*": 0.23, "SiI*": 0.22, "SiCl2*": 0.11}, "change_in_solids": {"TiSi2(s)": -0.45, "TiSi(s)": 0.22}}]}, "simulated_window_up_to_400_°C": {"rev-vdW-DF2": "275 to 350 °C", "r²SCAN+rVV10": "325 to 400 °C", "optB88-vdW": "none", "RPBE": "none", "agreement": "The functionals disagree on whether there is one.", "rev-vdW-DF2, if every adsorbate crowds every other": "350 to 400 °C", "rev-vdW-DF2, if the steps whose tops weren't found have no barrier": "275 to 350 °C", "rev-vdW-DF2, if a metal atom can join or leave the film with one halogen, as at a kink": "200 to 325 °C", "self-limited growth, without the window's other conditions": {"rev-vdW-DF2": "275 to 350 °C", "r²SCAN+rVV10": "325 to 400 °C", "optB88-vdW": "250 to 300 °C", "RPBE": "none"}}}